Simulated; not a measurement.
{"film": "amorphous In–Ga–Zn oxide (In:Ga:Zn = 3:1:1)", "defect": "one added H", "method": "Plane-wave PAW DFT in VASP 6.6.1, with the potentials In_d, Ga_d_GW, Zn, O and H, at 450 eV, in a periodic amorphous cell of about 72 metal atoms, made self-consistent at the one k-point (¼, ¼, ¼). Each run begins with a rough one in PBEsol, which in a charged cell gives a BRMIX warning, as it starts from neutral atoms. Every run is a single point at a structure that r²SCAN relaxed in our DFT code, in a cell that a learned potential had quenched. A defect's structure is a minimum from a search about one site. It needn't be the lowest there, nor its charge the stable one. The cell has one defect for about 100 O, and a uniform background cancels any charge. Its O are matched to the perfect film's by the least movement, which also names any vacant site, and a distance from the defect is from the nearest of that site and its H. r²SCAN and LAK are meta-GGAs, and HSE06 is a screened hybrid. A shift is a core electron's binding energy, as XPS sees it, less its element's mean in the perfect cell. An initial-state shift has no hole, and is that of the depth of r²SCAN's 1s level, for the metals too. A shift with the hole comes from the cost in total energy of taking an electron from one atom's O 1s, In 3d, Ga 2p or Zn 2p shell and out of the cell, while the valence electrons relax, without spin, and the atoms and the other core electrons are held. That cost less the 1s level's depth is set against its mean over eight O, or two atoms of that metal, drawn at random from the perfect cell, and the difference is added to the initial-state shift. A defect's cell is aligned with the perfect one on the levels of the half of the atoms that lie furthest from the defect. The atoms described are any hydroxyl's O, the nearest metal to any H on metal and, where electrons are trapped, the nearby metal or pair of metals whose spheres gain most s electrons in r²SCAN. Beside an H, those must also match the metals that hold the electrons in our DFT code. If that leaves no O or no metal, the most changed one is added, which is that within 4 Å whose 1s level the defect moves most, up or down. In, Ga and Zn count as bonded to O within 2.65, 2.35 and 2.5 Å, and to H within 2.45, 2.2 and 2.25, and H to O within 1.3.", "film's_making": "The film is modelled by 8 cubic, periodic and stoichiometric cells of 168 atoms, with no surface and no hydrogen of their own. A learned potential cooled each from a melt, at 10 K/ps from 1,900 to 700 K, at no pressure. r²SCAN relaxed the cells to zero pressure, though a cube keeps a shear stress of about 1 GPa, and aged them: it put a vacancy (neutral, and +2) or a proton at each O, or a hydride beside each metal atom, relaxed, undid that and relaxed again, and kept any form that was over 0.04 eV lower with no O–O or metal–metal bond. A wider search can still find lower ones. A sputtered or ALD film isn't made so, and its structure may differ.", "known_errors": "An initial-state shift can have the wrong sign beside a defect: in our first 450 or so defects, r²SCAN's hole added 0.4 to 1.0 eV at a hydroxyl, and took 0.3 to 1.0 eV from a metal with trapped electrons, 0.2 ± 0.1 from a hydride's metal and 0.1 ± 0.2 from an O beside a vacancy. Beside a charged defect that was alone, with no free carriers, the shifts would be roughly 0.2 eV higher for each positive charge and lower for each negative one, which can be 100% of them, and that isn't added. The few drawn atoms leave the zero of the shifts with a hole unsure by about 0.04 eV, or 8% of a shift of 0.5 eV. In five defects' cells, a cutoff of 600 eV or four k-points moved r²SCAN's shifts by at most 0.01 eV, or 2% of their mean size. Between gases, such shifts were within about 5% of those of PySCF with all electrons, though each metal had only two or three gases. No larger cell was tried, and no second code has repeated a film.", "lab_check": "Against hydroxyls' measured O 1s shifts in eight crystalline hydroxides and oxyhydroxides, r²SCAN's were 14% (0.16 eV) off on average, mostly too small, which passes our bar of 25%. LAK's and HSE06's were 12% off. In amorphous InGaZnO₄, ZnGa₂O₄ and ZnAl₂O₄, seven separations of O 1s from a metal's line, less the same in that metal's own oxide, were 92% (0.23 eV) off in r²SCAN, which misses that bar, though the sources themselves scatter by 0.1 to 0.3 eV. The shifts of metal–metal bonds in GaSe and InSe had the right sign and were 33% too small, but are too few for a test. No shift at a vacancy or a hydride was checked.", "series": "XPS shifts: added H atoms in amorphous In–Ga–Zn oxide (In:Ga:Zn = 3:1:1)", "cell": {"name": "cell 8, site 148", "atoms_with_no_defect": "In42 Ga14 Zn14 O98", "side_Å": 12.97, "film's_density_g/cm³": 6.27}, "charge": "−1", "hydrogen_is": "H on metal", "atoms_within_4_Å_of_the_defect_or_described_below,_by_their_numbers_in_this_cell,_xyz_in_Å": "H 168: 0.00 0.00 0.00; In 30: 0.49 -0.06 -1.73; In 21: -0.12 -1.99 0.88; O 148: -2.55 0.27 -0.08; O 154: 0.57 -2.34 -1.11; O 90: 2.10 -1.38 1.01; In 36: 1.08 2.53 0.64; O 149: 1.66 1.88 -1.34; O 114: -1.33 1.05 -2.34; O 140: -0.43 -1.05 2.66; O 116: -0.91 2.73 0.36; O 152: 2.71 -0.61 -1.73; O 113: 1.59 1.52 2.46; Ga 55: -3.10 -0.15 -1.77; O 162: -1.90 -3.10 0.15; In 28: 1.53 -0.52 3.26; O 141: -2.18 -1.75 -2.42; In 2: 2.66 -2.53 -0.81; In 0: -1.92 3.02 -1.42; O 100: 0.65 -0.73 -3.78; Ga 50: -3.61 1.26 0.94", "about_this_form": ["This form is a minimum in r²SCAN, but not in HSE06. Relaxing it in HSE06 in our DFT code led to another structure, with a move of 0.6 Å and a formation energy about 0.1 eV lower. All values here, HSE06's included, are at r²SCAN's structure.", "This form came from a search for H on metal, which usually isn't the lowest at this charge: in r²SCAN a hydroxyl beside a metal–metal bond is often lower.", "The film doesn't go back once this defect is undone, so its changes include a lasting rearrangement."], "atoms": [{"line": "O 1s of atom 148", "is": "the most changed O within 4 Å", "neighbours_(and_how_many_O_each_metal_has)": "Ga at 1.77 Å (5 O), Ga at 1.82 Å (5 O)", "from_the_defect_Å": 2.56, "in_the_perfect_film": "Ga at 1.85 Å (5 O), Ga at 1.95 Å (6 O), In at 2.16 Å (5 O)", "moved_from_there_Å": 0.44, "initial-state_shift_in_r²SCAN_eV": -1.27, "of_which_the_change_from_the_perfect_film_eV": -0.48, "shift_with_the_hole_eV": {"r²SCAN": -1.02, "LAK": -1.02, "HSE06": -1.07}}, {"line": "In 3d of atom 30", "is": "the nearest metal to an H on metal", "neighbours": "O at 2.16, 2.22, 2.29, 2.30 and 2.36 Å; H at 1.80 Å; nearest metal In at 3.29 Å", "from_the_defect_Å": 1.8, "in_the_perfect_film": "O at 2.10, 2.16, 2.21, 2.26, 2.29 and 2.31 Å; nearest metal In at 3.19 Å", "moved_from_there_Å": 0.17, "initial-state_shift_in_r²SCAN_eV": 0.22, "of_which_the_change_from_the_perfect_film_eV": 0.26, "shift_with_the_hole_eV": {"r²SCAN": 0.04, "LAK": 0.04, "HSE06": -0.02}}], "other_atoms_within_4_Å": {"columns": "the atom (and its neighbours), its distance from the defect in Å, its initial-state shift in r²SCAN, and the change in that from the perfect film, in eV", "rows": ["In 21 (5 O and 1 H, was 5 O) 2.18 -0.16 0.10", "O 154 (In4) 2.65 -0.12 -0.11", "O 90 (In4, was In3) 2.70 -0.89 0.04", "In 36 (5 O, was 6 O) 2.82 0.06 0.26", "O 149 (In4) 2.84 0.34 0.22", "O 114 (In2Ga2) 2.89 0.16 -0.18", "O 140 (In3) 2.90 -0.17 0.04", "O 116 (In3) 2.90 -0.47 0.20", "O 152 (In4) 3.27 -0.05 -0.06", "O 113 (In2GaZn) 3.30 0.23 0.18", "Ga 55 (5 O, was 6 O) 3.57 -0.47 -0.15", "O 162 (In3Zn) 3.64 -0.10 0.03", "In 28 (6 O, was 5 O) 3.64 -0.22 -0.12", "O 141 (In3Ga) 3.70 -0.09 0.17", "In 2 (6 O, was 5 O) 3.76 0.35 -0.14", "In 0 (6 O) 3.85 0.14 0.18", "O 100 (In4) 3.91 -0.07 -0.04", "Ga 50 (5 O) 3.94 -0.46 -0.20"]}, "initial-state_shifts_in_r²SCAN_of_the_cell's_98_O": {"mean_change_from_the_perfect_film_of_the_12_within_4_Å_eV": 0.0, "greatest_eV": {"here": 0.81, "at_the_same_sites_in_the_perfect_film": 0.95}, "number_over_+0.8_eV": {"here": 1, "at_the_same_sites_in_the_perfect_film": 2}}, "rough_addition_to_the_shifts_beside_the_defect_if_it_were_alone,_with_no_background_or_free_carriers,_as_a_point_charge_in_the_film's_calculated_static_permittivity_eV": -0.18, "mean_seconds_for_one_hole_on_16_vCPUs,_with_the_last_two_starting_from_r²SCAN's_orbitals": {"the start in PBEsol": 240, "r²SCAN": 398, "LAK": 552, "HSE06": 2630}, "run_times": ["r²SCAN ground state, with core levels and field gradients, in VASP, 2 runs (168 to 169 atoms): 690 to 698 s each on 16 vCPUs (AMD EPYC).", "single points with a core hole in r²SCAN, then LAK, then HSE06, in VASP, 2 runs (169 atoms): 3,724 to 3,917 s each on 16 vCPUs (AMD EPYC).", "LAK ground state, with core levels and field gradients, in VASP (169 atoms): 807 s on 16 vCPUs (Intel Xeon).", "HSE06 ground state, with core levels and field gradients, in VASP (169 atoms): 3,051 s on 16 vCPUs (AMD EPYC)."]}